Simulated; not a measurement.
{"formula": "Tl2BaNbBr8", "space_group": "P2/m", "property": "refractive index and optical absorption", "method": {"name": "r²SCAN+rVV10 by independent particles, moved to HSE06's gap, without excitons, local fields, phonons or spin–orbit coupling", "program": "dft", "known_error": "We have no test on magnets, and in our tests on 54 other crystals with direct gaps over 1.2 eV, it missed the refractive index measured below the gap by 3% on average."}, "notes": ["Spin–orbit coupling, which is left out, may change the gap and this spectrum.", "The onsets share the error of HSE06's gap. In our one test on a magnet of a 4d or 5d metal HSE06's gap was about 2 eV wider than the measured one, and in 44 magnetic insulators of 3d metals it missed by 0.7 eV on average.", "The remaining notes are on the crystal's structure and ground state.", "Without a U, the gap in r²SCAN+rVV10 of a compound with moments on an open d shell can be several times too narrow.", "r²SCAN+rVV10 can choose the wrong magnetic order, or give one to a crystal that really has none."], "caution": "The crystal's structure or ground state is in some doubt; see the notes after the results.", "values": {"refractive_index_at_long_wavelengths": 2.08, "electronic_permittivity": 4.35, "refractive_index_at_589_nm": 2.27, "refractive_index_at_589_nm_by_polarisation": {"at 28° from a": 2.07, "along b": 2.19, "at 50° from c": 2.51}, "birefringence_at_long_wavelengths": 0.235, "birefringence_at_589_nm": 0.439, "abbe_number": null, "onset_of_direct_absorption_at_1_per_μm_eV": 2.52, "onset_above_band_gap_eV": 0.79, "onset_of_direct_absorption_at_10_per_μm_eV": 2.73, "direct_absorption_at_589_nm_per_μm": 0, "efficiency_of_an_ideal_solar_cell_0.5_μm_thick_by_direct_absorption_percent": 8.8}, "structure": {"cell": {"a": 6.235, "b": 9.147, "c": 8.035, "beta": 112.1}, "sites": [["Tl", "2i", 0, 0.2543, 0], ["Ba", "1g", 0.5, 0, 0.5], ["Nb", "1h", 0.5, 0.5, 0.5], ["Br", "2m", -0.0388, 0, 0.2474], ["Br", "2n", 0.0741, 0.5, 0.3182], ["Br", "4o", 0.4513, 0.2969, 0.716]], "relaxed_in": "r²SCAN+rVV10", "starting_structure": "a calculated one from the Alexandria database"}, "ground_state": {"method": "r²SCAN+rVV10", "program": "dft", "energy_above_hull_meV_per_atom": 93, "magnetic_order": "antiferromagnetic"}, "notes_on_the_results": {"notes": ["Every transition is moved up by 1.06 eV, which makes the least direct gap 1.73 eV, as in HSE06. That is also its band gap.", "The transition across r²SCAN+rVV10's least direct gap is forbidden or nearly so: its Kane energy 2|p|²/m is under 0.01 eV. No transition at that point up to 3.0 eV higher has a mean Kane energy of 1 eV.", "Direct absorption that is under 1 per μm, but can still matter in a thick piece, begins at the least direct gap of 1.73 eV.", "Some polarisation reaches 1 per μm at 2.50 eV, and at 2.74 eV all of them do, a spread of 0.25 eV. The first polarisation lies at 51° from c and the last at 26° from a, 88° apart.", "Up to 9 eV, the mean ε₂, smoothed by 0.1 eV, has peaks of 3.1 at 2.9 eV, 5.7 at 6.6 eV and 6.4 at 7.4 eV.", "The mean index rises by 0.3504 from 656 to 486 nm, for an Abbe number of 3.6, which doesn't count, since the crystal absorbs at or near those wavelengths.", "Sunlight (AM1.5G) offers 21.7 mA/cm² above the band gap of 1.73 eV, of which a film 500 nm thick on a mirror, with no reflection at its front, absorbs 6.9. With only the radiative loss of a perfect absorber with that gap, a film's efficiency would be 8.8%. That is as uncertain as the absorption near the edge.", "The shift exceeds the gap that it corrects, so the strength of the absorption near the edge is uncertain. Where that absorption is strong, the index is uncertain too, even at long wavelengths. In a magnet one shift for all transitions is crude, and those within an ion's own shell, which colour many such crystals, are missing. Local fields would lower the index and the absorption most for light polarised perpendicular to its layers. In our tests on four layered semiconductors, that index less the one within the layers was 0.2 to 0.6 too high, so a large birefringence may be half the real one, and a small one many times too small or of the wrong sign. With Tl, spin–orbit coupling could lower the edge by anything from almost nothing to about 1.2 eV, and no value from this spectrum is corrected for that. If p, d or f levels of Tl form a band edge, spin–orbit coupling mixes them, which can brighten a weak or forbidden transition, though not one that parity forbids, and can shrink the spread between polarisations.", "The remaining notes are on the crystal's structure and ground state.", "The crystal's relaxation moved far from the starting structure."]}, "run_times": {"this_property": ["HSE06 single point with band energies (24 atoms, 12 k-points, bands at 4 k-points, spin-polarised): 2.7 min on 32 vCPUs (Intel Xeon).", "r²SCAN+rVV10 single point with independent-particle optics (24 atoms, 54 k-points, 269 bands, k·p interpolation between the k-points, spin-polarised): 4.1 min on 16 vCPUs (Intel Xeon).", "r²SCAN+rVV10 single point with independent-particle optics (24 atoms, 54 k-points, 1 k-point for the optics, 60 empty bands, spin-polarised): 65 s on 16 vCPUs (Intel Xeon).", "Together these used 2.8 vCPU-hours."]}}